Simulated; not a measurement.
{"material": "amorphous Nb₀.₇Mg₀.₃O₂.₀₅ on monolayer MoS₂", "family": "amorphous insulators on monolayer channels", "design": {"channel": "MoS2", "host": "Nb", "guest": "Mg", "share": 0.3, "nitrogen": 0}, "what": "one cell of amorphous Nb₀.₇Mg₀.₃O₂.₀₅", "formula": "Mg10Nb24O70", "method": "Quenched from the melt with the learned potential PET-MAD, which also gave the vibrations, and relaxed with its cell in r²SCAN (our DFT code). The gap with vibrations is from one snapshot, so its difference from the gap at rest is noisy. A gap is at Γ. It passes over one filled level for every 20 anions, and up to as many empty ones that are spread over fewer than ten atoms. The number of empty levels that are passed over is 1 in r²SCAN, 1 in HSE06, and in dielectric-dependent PBE0 1 at rest and 0 in the snapshot. So those four gaps may not all end on the same level. With no empty level passed over in each, and the same filled ones, the gaps would be 3.63, 4.67, 5.58 and 5.27 eV. Our DFT code is version 0.2.0, and VASP is version 6.6.1, in our patched build r10. PET-MAD gives forces in two ways, as the gradient of its energy and by a quicker direct prediction, which needn't agree with it. This cell was quenched with the gradient, and the glasses in the method's own check against measurements with the direct forces. The optical permittivity is from r²SCAN in VASP.", "check_against_measurements": {"summary": "This method failed its check, against 20 barriers for holes by photoemission on MoS₂ and WS₂ of one or more layers. A change of insulator was 1.31 eV off (root mean square), where 0.5 was allowed and predicting no change gives 1.28. The values were 1.0 eV off, and the worst, one each of TiO₂ and ZnO, 2.5 eV. Three changes of channel on silica were 0.95 eV off, against 0.57. Six conduction edges by internal photoemission were from 0.4 eV too low to 1.4 eV too high. These figures are from before hydrogen was tethered to the anions in the melt. The channel's gap, which the barrier for electrons subtracts, is unchecked, as are the density, the permittivity and the bonds.", "properties": {}}, "caveats": ["By our own rule, a cell is partly crystallised if its cations' strongest Bragg peak is over half a perfect crystal's. Glassy ones have 0.15 to 0.4 of it, and some lie between.", "The hybrid's gaps of these glasses can miss those of real films by about 2 eV either way. Silica's is 9.9 eV against a measured 8.9 (Afanas'ev and Stesmans, 2000)."], "quench_ps": 14.7, "partly_crystallised": false, "density_g_cm3": 3.7, "optical_permittivity_zz": 3.751, "gap_ev": {"r2scan": 3.691, "hse06": 4.737, "dielectric_dependent_pbe0": 5.658, "dielectric_dependent_pbe0_with_vibrations": 5.274}, "cations": {"Mg": {"anions_around": 5.0, "median_bond_angstrom": 2.049}, "Nb": {"anions_around": 5.167, "median_bond_angstrom": 1.941}}, "largest_force_left_ev_angstrom": 0.058, "structure_from_learned_potential": {"lattice_angstrom": [[11.726, 0.0, 0.0], [0.0, 11.726, 0.0], [0.0, 0.0, 11.726]], "sites_fractional": [["O", 0.7164, 0.0566, 0.6337], ["O", 0.6691, 0.8075, 0.8159], ["Nb", 0.8139, 0.8112, 0.8689], ["O", 0.8794, 0.4951, 0.1181], ["Mg", 0.5009, 0.8601, 0.8014], ["O", 0.2023, 0.9711, 0.2716], ["O", 0.627, 0.2617, 0.611], ["O", 0.3414, 0.5843, 0.1033], ["Nb", 0.4233, 0.8881, 0.5325], ["O", 0.5702, 0.179, 0.2483], ["O", 0.175, 0.6288, 0.6761], ["O", 0.0943, 0.603, 0.8873], ["Nb", 0.3006, 0.6144, 0.3501], ["O", 0.1211, 0.1128, 0.097], ["O", 0.1049, 0.8594, 0.5737], ["Nb", 0.5565, 0.1279, 0.6598], ["Nb", 0.9119, 0.7351, 0.4004], ["O", 0.4503, 0.6134, 0.3041], ["Nb", 0.246, 0.449, 0.1183], ["O", 0.9806, 0.915, 0.1009], ["Nb", 0.988, 0.5742, 0.0111], ["O", 0.7377, 0.057, 0.3961], ["Mg", 0.3937, 0.5916, 0.9306], ["Mg", 0.5781, 0.381, 0.9235], ["O", 0.3418, 0.7492, 0.4809], ["Nb", 0.8402, 0.0046, 0.5317], ["O", 0.3697, 0.1001, 0.0953], ["O", 0.2799, 0.2926, 0.1373], ["O", 0.5296, 0.9535, 0.9581], ["O", 0.2336, 0.4866, 0.2778], ["O", 0.97, 0.6743, 0.5468], ["O", 0.1421, 0.8352, 0.788], ["O", 0.821, 0.7134, 0.2656], ["Mg", 0.0876, 0.9891, 0.7087], ["O", 0.5298, 0.5229, 0.9976], ["O", 0.3757, 0.7535, 0.8951], ["Nb", 0.0572, 0.7396, 0.6634], ["Mg", 0.1869, 0.8676, 0.4165], ["O", 0.3573, 0.1888, 0.313], ["O", 0.2743, 0.4611, 0.9399], ["O", 0.919, 0.7674, 0.7528], ["Mg", 0.2443, 0.228, 0.7108], ["Mg", 0.8811, 0.7804, 0.1216], ["O", 0.311, 0.2022, 0.8671], ["Nb", 0.8094, 0.5225, 0.2546], ["O", 0.9583, 0.0879, 0.4631], ["O", 0.0272, 0.8168, 0.3421], ["Nb", 0.0778, 0.203, 0.4936], ["O", 0.8277, 0.8526, 0.4831], ["O", 0.0852, 0.0331, 0.8747], ["O", 0.4158, 0.7778, 0.6712], ["O", 0.2881, 0.5469, 0.4987], ["Nb", 0.5979, 0.4257, 0.6117], ["Nb", 0.0049, 0.0417, 0.0068], ["O", 0.99, 0.3246, 0.5149], ["O", 0.3038, 0.976, 0.4972], ["O", 0.5788, 0.4262, 0.7639], ["O", 0.5049, 0.9666, 0.6565], ["O", 0.0289, 0.6844, 0.1181], ["Nb", 0.1977, 0.5047, 0.8041], ["O", 0.5421, 0.1401, 0.8164], ["O", 0.8371, 0.2344, 0.7915], ["O", 0.5141, 0.1202, 0.4726], ["Nb", 0.5939, 0.048, 0.3472], ["Nb", 0.5115, 0.5735, 0.1498], ["O", 0.2077, 0.862, 0.0428], ["O", 0.7247, 0.3457, 0.9805], ["O", 0.5938, 0.9582, 0.2065], ["O", 0.9136, 0.5639, 0.3802], ["O", 0.7441, 0.8418, 0.0434], ["Nb", 0.8609, 0.3049, 0.927], ["O", 0.9238, 0.9958, 0.6656], ["Mg", 0.1213, 0.8208, 0.1809], ["Mg", 0.8211, 0.075, 0.771], ["O", 0.5083, 0.5706, 0.5848], ["Nb", 0.4139, 0.116, 0.9349], ["O", 0.3982, 0.1915, 0.6363], ["Nb", 0.3676, 0.6295, 0.615], ["O", 0.4987, 0.2523, 0.0098], ["O", 0.5233, 0.7343, 0.1048], ["O", 0.1231, 0.1861, 0.3308], ["Nb", 0.2172, 0.1167, 0.2241], ["O", 0.8682, 0.6856, 0.9639], ["O", 0.4728, 0.3671, 0.4858], ["Nb", 0.5944, 0.8725, 0.0758], ["O", 0.2216, 0.7383, 0.2969], ["O", 0.7389, 0.4709, 0.5733], ["O", 0.3443, 0.9824, 0.8517], ["O", 0.3545, 0.5532, 0.7623], ["O", 0.2361, 0.2763, 0.5044], ["O", 0.9114, 0.1736, 0.0155], ["O", 0.5332, 0.9056, 0.4168], ["Mg", 0.869, 0.4301, 0.479], ["O", 0.0973, 0.463, 0.0845], ["O", 0.1633, 0.3727, 0.738], ["Nb", 0.3874, 0.2403, 0.4738], ["O", 0.8571, 0.9645, 0.8922], ["O", 0.7897, 0.3922, 0.3307], ["O", 0.4697, 0.4043, 0.1897], ["Nb", 0.4503, 0.2512, 0.1658], ["O", 0.6563, 0.5573, 0.2117], ["O", 0.9477, 0.4366, 0.9085], ["Nb", 0.2561, 0.8569, 0.8992], ["O", 0.1249, 0.1345, 0.6337]]}, "structure_after_r2scan": {"lattice_angstrom": [[11.881, -0.068, 0.074], [-0.068, 11.685, 0.169], [0.074, 0.169, 11.617]], "sites_fractional": [["O", 0.7159, 0.0585, 0.6322], ["O", 0.6707, 0.8086, 0.8149], ["Nb", 0.8129, 0.8119, 0.8693], ["O", 0.8787, 0.4932, 0.1252], ["Mg", 0.5042, 0.8575, 0.8002], ["O", 0.2046, 0.9693, 0.2721], ["O", 0.6282, 0.2666, 0.6068], ["O", 0.3429, 0.5814, 0.1048], ["Nb", 0.4223, 0.8913, 0.5324], ["O", 0.5711, 0.1801, 0.2432], ["O", 0.1804, 0.6295, 0.6749], ["O", 0.0873, 0.6, 0.8803], ["Nb", 0.2984, 0.611, 0.3468], ["O", 0.1221, 0.1117, 0.0953], ["O", 0.1019, 0.8596, 0.575], ["Nb", 0.5617, 0.1287, 0.655], ["Nb", 0.9129, 0.7316, 0.4066], ["O", 0.4482, 0.6128, 0.3035], ["Nb", 0.2433, 0.4487, 0.1188], ["O", 0.9796, 0.9124, 0.1033], ["Nb", 0.9847, 0.5723, 0.0127], ["O", 0.7404, 0.0591, 0.3952], ["Mg", 0.3921, 0.59, 0.9306], ["Mg", 0.5795, 0.3871, 0.9232], ["O", 0.3384, 0.7537, 0.4802], ["Nb", 0.843, 0.0053, 0.5288], ["O", 0.3687, 0.1012, 0.0954], ["O", 0.2807, 0.2935, 0.1373], ["O", 0.5307, 0.9537, 0.956], ["O", 0.2297, 0.483, 0.2803], ["O", 0.9755, 0.6702, 0.5524], ["O", 0.1454, 0.8356, 0.7881], ["O", 0.8228, 0.711, 0.2708], ["Mg", 0.0815, 0.9876, 0.7091], ["O", 0.5298, 0.5278, 0.9965], ["O", 0.3756, 0.7536, 0.8958], ["Nb", 0.059, 0.7375, 0.6692], ["Mg", 0.1914, 0.8639, 0.4183], ["O", 0.36, 0.1859, 0.3111], ["O", 0.2704, 0.4634, 0.9415], ["O", 0.9221, 0.7719, 0.7546], ["Mg", 0.246, 0.2285, 0.7035], ["Mg", 0.8804, 0.7772, 0.1222], ["O", 0.3141, 0.205, 0.8612], ["Nb", 0.8066, 0.5223, 0.2615], ["O", 0.9635, 0.0855, 0.459], ["O", 0.0279, 0.812, 0.3437], ["Nb", 0.0816, 0.2036, 0.4899], ["O", 0.8323, 0.852, 0.4866], ["O", 0.0804, 0.034, 0.8736], ["O", 0.4172, 0.777, 0.6701], ["O", 0.2881, 0.5464, 0.4987], ["Nb", 0.5958, 0.4308, 0.6073], ["Nb", 0.005, 0.0423, 0.009], ["O", 0.9912, 0.3211, 0.5136], ["O", 0.3043, 0.979, 0.4983], ["O", 0.5735, 0.4276, 0.7605], ["O", 0.5027, 0.9676, 0.6565], ["O", 0.0276, 0.6828, 0.1163], ["Nb", 0.196, 0.5043, 0.8027], ["O", 0.5423, 0.1414, 0.8131], ["O", 0.8313, 0.2368, 0.7952], ["O", 0.519, 0.1229, 0.4701], ["Nb", 0.5985, 0.0494, 0.3455], ["Nb", 0.5136, 0.5728, 0.1517], ["O", 0.2058, 0.8605, 0.0436], ["O", 0.7198, 0.3437, 0.9863], ["O", 0.6016, 0.9612, 0.2044], ["O", 0.9097, 0.5608, 0.388], ["O", 0.7437, 0.8378, 0.0431], ["Nb", 0.8543, 0.3022, 0.9327], ["O", 0.92, 0.0007, 0.666], ["Mg", 0.1178, 0.8179, 0.1826], ["Mg", 0.8175, 0.0776, 0.7708], ["O", 0.5064, 0.574, 0.5785], ["Nb", 0.4145, 0.1193, 0.9308], ["O", 0.4013, 0.1907, 0.633], ["Nb", 0.3675, 0.6305, 0.6126], ["O", 0.4962, 0.2559, 0.0055], ["O", 0.5234, 0.7364, 0.107], ["O", 0.1303, 0.1863, 0.3281], ["Nb", 0.2211, 0.1153, 0.2197], ["O", 0.8678, 0.6842, 0.9653], ["O", 0.4744, 0.3688, 0.481], ["Nb", 0.5968, 0.8743, 0.0754], ["O", 0.2196, 0.7354, 0.2961], ["O", 0.7369, 0.4784, 0.5744], ["O", 0.3428, 0.9858, 0.8555], ["O", 0.354, 0.5518, 0.7618], ["O", 0.2394, 0.2754, 0.5025], ["O", 0.9082, 0.1696, 0.0197], ["O", 0.533, 0.908, 0.4149], ["Mg", 0.867, 0.4249, 0.4873], ["O", 0.0962, 0.4636, 0.0853], ["O", 0.1656, 0.3721, 0.7376], ["Nb", 0.3898, 0.2409, 0.4711], ["O", 0.8565, 0.9641, 0.8927], ["O", 0.7848, 0.3909, 0.3409], ["O", 0.4721, 0.4032, 0.1916], ["Nb", 0.451, 0.251, 0.1642], ["O", 0.6565, 0.5579, 0.2124], ["O", 0.9419, 0.4339, 0.914], ["Nb", 0.2572, 0.8559, 0.8997], ["O", 0.1249, 0.1332, 0.6315]]}, "run_times": ["r²SCAN and HSE06 on the channel in our DFT code, 2 runs (3 to 12 atoms): 8 to 30 s each on 16 vCPUs (AMD EPYC, Intel Xeon).", "melt and quench of the film with PET-MAD, 16 runs (125 atoms): 2,096 to 6,480 s each on 4 vCPUs (AMD EPYC).", "relaxation of the sheet on the film with PET-MAD and D3, 16 runs (161 atoms): 483 to 1,402 s each on 4 vCPUs (AMD EPYC).", "r²SCAN+rVV10 relaxation of the stack in our DFT code, 16 runs (161 atoms): 61 to 208 s each on 16 vCPUs (AMD EPYC, Intel Xeon).", "melt, quench and vibrations of the glass with PET-MAD, on its energy's gradient, 6 runs (104 atoms): 3,598 to 3,818 s each on 4 vCPUs (AMD EPYC).", "r²SCAN relaxation of the glass in our DFT code, 6 runs (104 atoms): 143 to 731 s each on 16 vCPUs (AMD EPYC, Intel Xeon).", "levels of the glass in our DFT code, once with HSE06 and twice with dielectric-dependent PBE0, 6 runs (104 atoms): 203 to 387 s each on 16 vCPUs (AMD EPYC, Intel Xeon)."]}